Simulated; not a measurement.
{"film": "amorphous In–Ga–Zn oxide (In:Ga:Zn = 1:3:6)", "defect": "one added H", "method": "Plane-wave PAW DFT in VASP 6.6.1, with the potentials In_d, Ga_d_GW, Zn, O and H, at 450 eV, in a periodic amorphous cell of about 72 metal atoms, made self-consistent at the one k-point (¼, ¼, ¼). Each run begins with a rough one in PBEsol, which in a charged cell gives a BRMIX warning, as it starts from neutral atoms. Every run is a single point at a structure that r²SCAN relaxed in our DFT code, in a cell that a learned potential had quenched. A defect's structure is a minimum from a search about one site. It needn't be the lowest there, nor its charge the stable one. The cell has one defect for about 100 O, and a uniform background cancels any charge. Its O are matched to the perfect film's by the least movement, which also names any vacant site, and a distance from the defect is from the nearest of that site and its H. r²SCAN and LAK are meta-GGAs, and HSE06 is a screened hybrid. A quadrupole coupling, as NMR sees it, is C_Q = eQV_zz/h, where V_zz is the largest principal value in size of the electric field gradient at the nucleus, with the atoms at rest and no spin. η is that tensor's asymmetry, from 0 to 1, and near 1 the sign of C_Q means little. Q is 2.85783 for ²H, −25.58 for ¹⁷O, 772 for ¹¹⁵In, 107 for ⁷¹Ga and 122 for ⁶⁷Zn, in mb (Pyykkö, Mol. Phys. 116, 1328, 2018), the last good to 8%. The cores are frozen, so their polarisation is left out. The atoms described are any H, any hydroxyl's O, the nearest metal to any H on metal and, where electrons are trapped, the nearby metal or pair of metals whose spheres gain most s electrons in r²SCAN. Beside an H, those must also match the metals that hold the electrons in our DFT code. If that leaves no O or no metal, the most changed one is added, which is that within 4 Å whose 1s level the defect moves most, up or down. In, Ga and Zn count as bonded to O within 2.65, 2.35 and 2.5 Å, and to H within 2.45, 2.2 and 2.25, and H to O within 1.3.", "film's_making": "The film is modelled by 8 cubic, periodic and stoichiometric cells of 154 atoms, with no surface and no hydrogen of their own. A learned potential cooled each from a melt, at 10 K/ps from 1,900 to 700 K, at no pressure. r²SCAN relaxed the cells to zero pressure, though a cube keeps a shear stress of about 1 GPa, and aged them: it put a vacancy (neutral, and +2) or a proton at each O, or a hydride beside each metal atom, relaxed, undid that and relaxed again, and kept any form that was over 0.04 eV lower with no O–O or metal–metal bond. A wider search can still find lower ones. A sputtered or ALD film isn't made so, and its structure may differ.", "known_errors": "Against PySCF's r²SCAN with all electrons in 11 small molecules, the gradients at In, Ga and Zn were on average 10 to 12% too small with the usual potentials, and 2 to 4% with semicore ones, which free the next s and p shells. With either they were about 4% too small at O, and 3% too large at H. In four cells of amorphous InGaZnO₄, semicore potentials raised In's by 10%, Ga's by 9% and Zn's by 4%. No value here is corrected for that. In five defects' cells with the usual potentials, a cutoff of 600 eV or four k-points moved an element's in r²SCAN by under 1% on average. No larger cell was tried, and no second code has repeated a film.", "lab_check": "Against seven measured couplings of Zn, Ga and O in crystalline oxides and hydroxides, r²SCAN's median miss was 20%, which misses our bar of 15%, LAK's 20% and HSE06's 18%. r²SCAN's were 20 to 26% too small at three Ga, 43% at the one Zn, and up to 17% too large at three O. With semicore potentials, which we tried afterwards, its median miss was 18%. We found none at In or H, or in a film.", "series": "Quadrupole couplings: added H atoms in amorphous In–Ga–Zn oxide (In:Ga:Zn = 1:3:6)", "cell": {"name": "cell 3, site 112", "atoms_with_no_defect": "In7 Ga21 Zn42 O84", "side_Å": 12.53, "film's_density_g/cm³": 5.44}, "charge": "−1", "hydrogen_is": "H on metal", "atoms_within_4_Å_of_the_defect_or_described_below,_by_their_numbers_in_this_cell,_xyz_in_Å": "H 154: 0.00 0.00 0.00; Ga 11: 0.44 -1.54 -0.04; Zn 66: -0.68 1.21 1.32; O 122: 2.25 0.45 -0.85; Zn 42: -2.42 -0.81 -0.09; O 119: -1.22 -2.27 -0.36; O 77: 1.10 1.44 1.91; O 87: -1.99 -0.15 1.79; Ga 27: 2.44 0.68 0.95; O 93: 0.51 -2.10 1.81; O 112: -2.58 0.71 -1.35; Ga 25: 1.58 1.51 -2.18; O 80: 1.70 -2.39 -1.00; O 109: 0.17 0.69 -3.04; O 121: -1.46 2.79 0.70; Zn 65: -0.76 -1.08 3.01; Zn 54: -1.36 1.75 -2.54; O 106: 3.04 -0.98 1.56; O 79: 0.79 3.06 -1.66; Zn 63: 2.95 -1.28 -1.95; Zn 68: -3.10 2.33 -0.12", "about_this_form": ["This form came from a search for H on metal, which usually isn't the lowest at this charge: in r²SCAN a hydroxyl beside a metal–metal bond is often lower."], "nuclei": [{"nucleus": "²H of atom 154", "is": "an H on metal", "neighbours_(and_how_many_O_each_metal_has)": "Ga at 1.60 Å (3 O), Zn at 1.91 Å (3 O); nearest O at 2.45 and 2.60 Å", "C_Q_MHz": {"r²SCAN": 0.074, "LAK": 0.077, "HSE06": 0.076}, "η": {"r²SCAN": 0.05, "LAK": 0.04, "HSE06": 0.06}}, {"nucleus": "¹⁷O of atom 122", "is": "the most changed O within 4 Å", "neighbours_(and_how_many_O_each_metal_has)": "Ga at 1.82 Å (4 O), Ga at 1.83 Å (4 O), Zn at 2.17 Å (5 O)", "from_the_defect_Å": 2.45, "in_the_perfect_film": "Ga at 1.87 Å (4 O), Ga at 1.91 Å (4 O), Ga at 1.91 Å (4 O)", "moved_from_there_Å": 1.04, "in_the_perfect_film_in_r²SCAN": {"C_Q_MHz": 5.63, "η": 0.35}, "C_Q_MHz": {"r²SCAN": 5.48, "LAK": 5.21, "HSE06": 5.59}, "η": {"r²SCAN": 0.84, "LAK": 0.84, "HSE06": 0.86}}, {"nucleus": "⁷¹Ga of atom 11", "is": "the nearest metal to an H on metal", "neighbours": "O at 1.80, 1.84 and 1.93 Å; H at 1.60 Å; nearest metal Zn at 2.95 Å", "from_the_defect_Å": 1.6, "in_the_perfect_film": "O at 1.80, 1.80, 1.91 and 1.92 Å; nearest metal Ga at 3.01 Å", "moved_from_there_Å": 0.27, "in_the_perfect_film_in_r²SCAN": {"C_Q_MHz": -18.9, "η": 0.49}, "C_Q_MHz": {"r²SCAN": -21.8, "LAK": -21.9, "HSE06": -22.7}, "η": {"r²SCAN": 0.62, "LAK": 0.61, "HSE06": 0.63}}], "other_atoms_within_4_Å": {"columns": "the atom (and its neighbours), its distance from the defect in Å, C_Q in MHz in the perfect film in r²SCAN, the same here in r²SCAN, LAK and HSE06, and η here in r²SCAN", "rows": ["Zn 66 (3 O and 1 H, was 3 O) 1.91 57.6 42.6 43.0 43.2 0.15", "Zn 42 (4 O) 2.55 20.7 -17.8 -17.9 -18.4 0.76", "O 119 (GaZn2) 2.60 4.98 3.10 2.87 3.24 0.35", "O 77 (GaZn2) 2.64 3.82 4.19 3.86 4.35 0.45", "O 87 (InZn3) 2.68 -1.80 2.39 2.14 2.54 0.78", "Ga 27 (4 O) 2.70 18.5 -10.2 -10.2 -10.7 0.72", "O 93 (Ga2Zn2) 2.81 -1.95 1.35 1.29 1.45 0.53", "O 112 (GaZn3) 3.00 2.57 2.53 2.36 2.63 0.60", "Ga 25 (4 O) 3.09 14.3 -9.7 -9.7 -10.1 0.91", "O 80 (GaZn2) 3.10 3.99 4.27 3.95 4.44 0.89", "O 109 (GaZn2) 3.12 5.31 5.19 4.82 5.36 0.13", "O 121 (Zn3) 3.23 5.01 4.75 4.33 4.94 0.46", "Zn 65 (4 O) 3.29 15.8 14.9 15.0 15.1 0.15", "Zn 54 (4 O) 3.37 33.9 35.8 36.6 36.1 0.17", "O 106 (Ga2Zn) 3.56 5.40 5.48 5.21 5.62 0.85", "O 79 (Ga2Zn) 3.57 4.59 3.76 3.49 3.90 0.14", "Zn 63 (5 O, was 4 O) 3.76 29.9 23.5 24.0 23.9 0.61", "Zn 68 (4 O) 3.88 15.1 20.4 20.5 20.9 0.42"]}, "run_times": ["r²SCAN ground state, with core levels and field gradients, in VASP, 2 runs (154 to 155 atoms): 355 to 467 s each on 16 vCPUs (AMD EPYC).", "LAK ground state, with core levels and field gradients, in VASP (155 atoms): 568 s on 16 vCPUs (Intel Xeon).", "HSE06 ground state, with core levels and field gradients, in VASP (155 atoms): 2,024 s on 16 vCPUs (Intel Xeon)."]}